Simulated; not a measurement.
{"formula": "Cu2RuO5", "space_group": "P4mm", "property": "refractive index and optical absorption", "method": {"name": "r²SCAN+rVV10 by independent particles, moved to HSE06's gap, without excitons, local fields, phonons or spin–orbit coupling", "program": "dft", "known_error": "We have no test on magnets, and in our tests on 54 other crystals with direct gaps over 1.2 eV, it missed the refractive index measured below the gap by 3% on average."}, "notes": ["The onsets share the error of HSE06's gap. In our tests on nine magnetic oxides of copper, HSE06's gap was always wider than the measured one, by 1.4 eV on average.", "The remaining notes are on the crystal's structure and ground state.", "r²SCAN binds monovalent Cu in oxides too weakly against divalent Cu and the metal, by about 0.1 eV for each Cu atom in our test against measurement. So it makes Cu₂O unstable against CuO and Cu, though the real one is stable.", "Without a U, the gap in r²SCAN+rVV10 of a compound with moments on an open d shell can be several times too narrow.", "r²SCAN+rVV10 can choose the wrong magnetic order, or give one to a crystal that really has none."], "caution": "Some of these results are doubtful; see the notes after them.", "structure": {"cell": {"a": 5.375, "c": 4.867}, "sites": [["Cu", "2c", 0.5, 0, 0], ["Ru", "1a", 0, 0, 0.1896], ["O", "1a", 0, 0, 0.5296], ["O", "4d", 0.2285, 0.2285, 0.0364]], "relaxed_in": "r²SCAN+rVV10", "starting_structure": "a calculated one from the Alexandria database"}, "values": {"refractive_index_at_long_wavelengths": 2.09, "electronic_permittivity": 4.38, "refractive_index_at_589_nm": 2.24, "refractive_index_at_589_nm_by_polarisation": {"across c": 2.4, "along c": 1.9}, "birefringence_at_long_wavelengths": 0.348, "birefringence_at_589_nm": 0.495, "abbe_number": 8.0, "onset_of_direct_absorption_at_1_per_μm_eV": 3.17, "onset_above_band_gap_eV": 0.0, "onset_of_direct_absorption_at_10_per_μm_eV": 3.29, "direct_absorption_at_589_nm_per_μm": 0, "efficiency_of_an_ideal_solar_cell_0.5_μm_thick_by_direct_absorption_percent": 3.0}, "ground_state": {"method": "r²SCAN+rVV10", "program": "dft", "energy_above_hull_meV_per_atom": 179, "magnetic_order": "antiferromagnetic"}, "notes_on_the_results": {"notes": ["Every transition is moved up by 2.12 eV, which makes the least direct gap 3.17 eV, as in HSE06. That is also its band gap.", "The transition across r²SCAN+rVV10's least direct gap, at M, is weak: its Kane energy 2|p|²/m is 0.12 eV, as a mean over polarisations (0.18 across c and 0.00 along c). No transition at that point up to 3.0 eV higher has a mean Kane energy of 1 eV.", "Some polarisation reaches 1 per μm at 3.17 eV, and at 4.39 eV all of them do, a spread of 1.22 eV. By axis, it is first reached at 3.17 eV across c and 4.39 eV along c.", "Up to 10 eV, the mean ε₂, smoothed, has peaks of 6.4 at 3.5 eV, 4.7 at 5.6 eV, 3.9 at 6.6 eV and 5.2 at 8.9 eV.", "Sunlight (AM1.5G) offers 1.2 mA/cm² above the band gap of 3.17 eV, of which a film 500 nm thick on a mirror, with no reflection at its front, absorbs 1.1. With only the radiative loss of a perfect absorber with that gap, a film's efficiency would be 3.0%. That is as uncertain as the absorption near the edge.", "The shift exceeds the gap that it corrects, so the strength of the absorption near the edge is uncertain. Where that absorption is strong, the index is uncertain too, even at long wavelengths. In a magnet one shift for all transitions is crude, and those within an ion's own shell, which colour many such crystals, are missing. Local fields would lower the index and the absorption most for light polarised perpendicular to its layers. In our tests on four layered semiconductors, that index less the one within the layers was 0.2 to 0.6 too high, so a large birefringence may be half the real one, and a small one many times too small or of the wrong sign.", "The remaining notes are on the crystal's structure and ground state.", "The crystal's relaxation began in space group Cm with 8 atoms in the primitive cell, and ended within 0.03 Å of the higher symmetry of space group P4mm."]}, "run_times": {"this_property": ["HSE06 single point with band energies (8 atoms, 54 k-points, bands at 7 k-points, spin-polarised): 32 s on 16 vCPUs (AMD EPYC).", "r²SCAN+rVV10 single point with independent-particle optics, 2 runs (8 atoms, 250 k-points, spin-polarised): 45 s (1 k-point for the optics, 17 empty bands) and 5.9 min (34 empty bands) on 16 vCPUs (AMD EPYC).", "Together these used 1.9 vCPU-hours."]}}